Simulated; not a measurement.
{"formula": "Y6O5F8", "space_group": "P1", "property": "spin–orbit splittings at the band edges", "method": {"name": "r²SCAN with spin–orbit coupling", "program": "dft", "known_error": "In our tests on 11 semiconductors with no atom heavier than tellurium, r²SCAN's split-off energies were typically 5% under the measured ones (in Carrier and Wei, arXiv:cond-mat/0403409), while its gaps are usually too narrow, and its spin splittings have had only one test against measurement (Sakano et al., arXiv:1205.3005)."}, "notes": ["The bands, and so the gap, were made self-consistent with spin–orbit coupling, with no atom moved.", "Coordinates of k are in the reciprocal axes of the conventional cell.", "The remaining notes are on the crystal's structure and ground state.", "The gap in r²SCAN is typically 20 to 30% too narrow, by our tests."], "caution": "The crystal's structure or ground state is in some doubt; see the notes after the results.", "values": {"r²SCAN_gap_without_the_coupling_eV": 5.45, "r²SCAN_gap_with_the_coupling_eV": 5.45, "valence_top_at": "zone-boundary point k = (0.5, 0, 0.5)", "conduction_bottom_at": "Γ", "valence_spin_splitting_meV": 0, "valence_spin_splitting_coefficient_α_eV_Å": "under 0.05", "conduction_spin_splitting_meV": 0, "conduction_spin_splitting_coefficient_α_eV_Å": "under 0.05"}, "structure": {"cell": {"a": 5.436, "b": 5.49, "c": 8.679, "alpha": 73.81, "beta": 88.69, "gamma": 89.22}, "sites": [["Y", "1a", 0, 0, 0], ["Y", "1a", -0.0002, 0.6811, 0.6643], ["Y", "1a", 0.0029, 0.3472, 0.3122], ["Y", "1a", 0.4057, 0.1777, 0.6523], ["Y", "1a", 0.4355, 0.8048, 0.3423], ["Y", "1a", 0.4458, 0.5433, 0.9667], ["O", "1a", 0.1891, 0.5083, 0.4943], ["O", "1a", 0.192, 0.0202, 0.4802], ["O", "1a", 0.2031, 0.3379, 0.8342], ["O", "1a", 0.2111, 0.6721, 0.1548], ["O", "1a", 0.2163, 0.8484, 0.8204], ["F", "1a", 0.2992, 0.172, 0.1549], ["F", "1a", 0.6437, 0.8746, 0.5583], ["F", "1a", 0.6667, 0.4234, 0.4431], ["F", "1a", 0.6872, 0.7074, 0.1407], ["F", "1a", 0.6803, 0.4104, 0.758], ["F", "1a", 0.7177, 0.8881, 0.839], ["F", "1a", 0.82, 0.3509, 0.0439], ["F", "1a", 0.8226, 0.9971, 0.2797]], "relaxed_in": "r²SCAN", "starting_structure": "a calculated one from the Alexandria database"}, "ground_state": {"method": "r²SCAN", "program": "dft", "energy_above_hull_meV_per_atom": 52, "magnetic_order": "none"}, "notes_on_the_results": {"notes": ["Without the coupling, neither edge is a threefold level that lies clear of the other bands, so no split-off energy is given.", "Spins at the valence edge: the band's two branches lie within 1 meV of each other. Near the zone-boundary point k = (0.5, 0, 0.5) they have no splitting that is linear in k, or one with a coefficient under 0.05 eV Å. The fit gives about 0.007, which is too small to be resolved here.", "Spins at the conduction edge: the band's two branches lie within 1 meV of each other. Near Γ they have no splitting that is linear in k, or one with a coefficient under 0.05 eV Å. The fit gives about 0.010, which is too small to be resolved here.", "The remaining notes are on the crystal's structure and ground state.", "Another structure of this formula, one from the Materials Project in space group P2_1/c, lies 38 meV per atom below the crystal."]}, "run_times": {"this_property": ["r²SCAN+SOC single point with band energies (19 atoms, 36 k-points, with a search for the band edges over many further k-points): 68 s on 16 vCPUs (Intel Xeon)."]}}